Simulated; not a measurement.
{"formula": "Y2Ag3SnTe6", "space_group": "C2/m", "property": "orbital make-up of the electronic states", "method": {"name": "r²SCAN+rVV10, with Löwdin's projections of the states", "program": "our DFT code", "known_error": "In our tests on 61 crystals, our DFT code and VASP agreed within 0.05 eV on a centre and 1 point on a share nine times in ten, but another choice of orbitals often changes a share by 10 to 60% of itself, and typically moves a centre by 0.1 eV, or by 0.3 for an early metal's d and 0.7 for a metal's p."}, "notes": ["Our DFT code projects the states on free atoms' orbitals, made orthogonal by Löwdin's method, and our own script averages over energy, so counts and shares are approximate.", "A shell's centre is the mean energy of the middle 80% of its filled states, over all its element's atoms, and its marks are the means around their 10% and 90% points. Its count includes its share of the bonds, so a formally empty shell has one too.", "Energies are from the Fermi level, and states are counted down to −12 eV, or −17 for Y 4d, Sn 5s, Sn 5p, Te 5s and Te 5p. A shell may have gaps between its marks, so its centre is a mean and needn't be a level. Weight in a distant band can pull a mark far out, and the centre too.", "Densities of states are of both spins, and are converged to about 5%, except beside narrow peaks and in dips. Those at the Fermi level are averaged over about 0.1 eV, so beside a steep edge they take in its tail.", "The rest of the states lies in shells that aren't named, such as most elements' outer s, or in no orbital, as between the atoms. Most metals' empty p shells aren't projected on, so their neighbours' counts and shares take in part of that weight.", "The d shell of Y is wide enough to take in part of the neighbours' states, so its weight in the filled states and at the Fermi level can be too high.", "These states are calculated without spin–orbit coupling, which would split Sn 5p and Te 5p."], "structure": {"cell": {"a": 19.376, "b": 4.287, "c": 8.409, "beta": 100.97}, "sites": [["Ag", "2a", 0, 0, 0], ["Ag", "4i", 0.3098, 0, 0.6824], ["Y", "4i", 0.3275, 0, 0.1802], ["Sn", "2c", 0, 0, 0.5], ["Te", "4i", 0.1614, 0, 0.5553], ["Te", "4i", 0.1653, 0, 0.0787], ["Te", "4i", 0.4929, 0, 0.2351]], "relaxed_in": "r²SCAN+rVV10", "starting_structure": "a calculated one from the Alexandria database"}, "values": {"filled_shells": {"Ag 4d": {"electrons_per_atom": 9.9, "centre_eV": -4.02, "lower_mark_eV": -4.6, "upper_mark_eV": -2.6}, "Y 4d": {"electrons_per_atom": 1.9, "centre_eV": null, "lower_mark_eV": null, "upper_mark_eV": -0.9}, "Sn 5s": {"electrons_per_atom": 1.7, "centre_eV": -6.42, "lower_mark_eV": -10.2, "upper_mark_eV": -1.2}, "Sn 5p": {"electrons_per_atom": 2.0, "centre_eV": null, "lower_mark_eV": null, "upper_mark_eV": -1.3}, "Te 5s": {"electrons_per_atom": 1.8, "centre_eV": -11.06, "lower_mark_eV": -11.6, "upper_mark_eV": -8.0}, "Te 5p": {"electrons_per_atom": 4.6, "centre_eV": -2.52, "lower_mark_eV": -4.7, "upper_mark_eV": -0.7}}, "states_at_the_fermi_level_per_eV_per_atom": 0.19, "mean_states_per_eV_per_atom_in_ranges_from_the_fermi_level": {"−1.5 to 0 eV": 0.64, "−0.3 to 0 eV": 0.29, "0 to 0.3 eV": 0.14, "0 to 1.5 eV": 0.081}, "shares_at_the_fermi_level_percent": {"Te 5p": 62, "Sn 5s": 12, "Ag 4d": 8, "Y 4d": 7, "Sn 5p": 3, "Te 5s": 2, "the rest": 6}, "states_at_the_fermi_level_per_eV_per_atom_of_its_element": {"Ag 4d": 0.061, "Y 4d": 0.085, "Sn 5s": 0.27, "Sn 5p": 0.066, "Te 5s": 0.007, "Te 5p": 0.24}}, "ground_state": {"method": "r²SCAN+rVV10", "program": "our DFT code", "energy_above_hull_meV_per_atom": 65, "magnetic_order": "none"}, "notes_on_the_results": {"notes": ["Part of Y 4d lies far down, among the s bands, which pull its lower mark down to −9.4 eV, and can pull its centre too, which comes out at −2.99 eV, so neither is given as a value.", "Part of Sn 5p lies far down, among the s bands, which pull its lower mark down to −11.1 eV, and can pull its centre too, which comes out at −4.08 eV, so neither is given as a value.", "Within 1.5 eV of the Fermi level the density of states, per eV and atom and averaged over about 0.1 eV, is highest (0.86) at −1.45 eV. Unaveraged, it is under 0.002, as in a gap or a very light band, from about +0.93 to +1.18 eV."]}, "run_times": {"this_property": ["Our DFT code, r²SCAN+rVV10 single point with density of states (12 atoms, 405 k-points, 2,048-point k-mesh for the density of states): 1.9 min on 16 vCPUs (Intel Xeon)."]}}